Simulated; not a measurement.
{"formula": "Ni7SbP2", "space_group": "I4/mmm", "property": "electric field gradients and quadrupole couplings", "method": {"name": "r²SCAN", "program": "our DFT code", "known_error": "In our tests on 74 crystals, 83 quadrupole couplings of various elements lay typically 10% from the measured ones, and within 25% four times in five, though small ones can be far off."}, "notes": ["The gradients are for atoms at rest. Vzz is the tensor's principal value of largest size. A coupling is the size of eQVzz/h, for the isotope's tabulated quadrupole moment Q (Stone, IAEA, INDC(NDS)-0833, 2021). A site's number counts its element's sites in the structure's order.", "Spin–orbit coupling is left out, which can move the gradients at and beside Sb. In our tests it moved some heavy elements' by next to nothing, and Bi's in Bi₂Se₃ by over half."], "caution": "Some of these results are doubtful; see the notes after them.", "values": {"sites": {"Ni1": {"Vzz_1e21_V_per_m2": -2.55, "asymmetry": 0.0, "isotope": "61Ni", "quadrupole_coupling_size_MHz": 9.98, "highest_NQR_line_MHz": 4.99}, "Ni2": {"Vzz_1e21_V_per_m2": 0.1, "asymmetry": 0.0, "isotope": "61Ni", "quadrupole_coupling_size_MHz": 0.375, "highest_NQR_line_MHz": 0.187}, "Ni3": {"Vzz_1e21_V_per_m2": -0.89, "asymmetry": 0.35, "isotope": "61Ni", "quadrupole_coupling_size_MHz": 3.49, "highest_NQR_line_MHz": 1.78}, "Sb": {"Vzz_1e21_V_per_m2": 0.74, "asymmetry": 0.0, "Vzz_axis": "along c", "isotope": "121Sb", "quadrupole_coupling_size_MHz": 9.77, "highest_NQR_line_MHz": 2.93}, "P": {"Vzz_1e21_V_per_m2": 1.4, "asymmetry": 0.0}}}, "structure": {"cell": {"a": 3.694, "c": 17.633}, "sites": [["Ni", "2a", 0, 0, 0], ["Ni", "4d", 0, 0.5, 0.25], ["Ni", "8g", 0, 0.5, 0.1057], ["Sb", "2b", 0, 0, 0.5], ["P", "4e", 0, 0, 0.1753]], "relaxed_in": "r²SCAN", "starting_structure": "a calculated one from the Alexandria database"}, "ground_state": {"method": "r²SCAN", "program": "our DFT code", "energy_above_hull_meV_per_atom": 13, "magnetic_order": "none"}, "notes_on_the_results": {"notes": ["By Löwdin's projections, Sb's p orbital along the axis of Vzz holds 1.26 electrons, and the two across it 1.23 each on average. These counts move charge from anions to cations, so they compare only between sites with like neighbours, and to about 0.03 electron. In our tests an imbalance of under 0.2 electron followed the gradient poorly.", "The gradient at Ni1, Ni2 and Ni3 is less sure than the known error says. In our repeats of gradients over 0.3 × 10²¹ V/m² that passed our other checks, our DFT code's and VASP's sizes differed by over a quarter at 17 of 48 sites of Ni and 12 of 44 of Ir, against 4% of all others.", "At Ni1, Ni2, Ni3 and P, a coarser mesh of k-points may change the gradient by up to a quarter, or by 0.04 × 10²¹ V/m² where it is small."]}, "run_times": {"this_property": ["Our DFT code, r²SCAN single point with electric field gradients (10 atoms, 3,456 k-points): 24 s on 16 vCPUs (AMD EPYC).", "Our DFT code, r²SCAN single point with electric field gradients (10 atoms, 1,600 k-points): 37 s on 4 vCPUs (AMD EPYC).", "Our DFT code, r²SCAN single point (10 atoms, 800 k-points): 32 s on 4 vCPUs (AMD EPYC).", "Together these used 11 vCPU-minutes."]}}